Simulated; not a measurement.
{"formula": "K3Na3VCl8", "space_group": "R-3m", "property": "magnetic ground state among collinear orders", "method": {"name": "r²SCAN+U+rVV10 (U = 1 eV on V)", "program": "dft", "known_error": "On oxides and halides with a U in our tests, it told rightly whether a magnet has a net moment or is an antiferromagnet in 158 of 184, missed measured ordered moments by 0.3 μB on average, and gave an order to 10 of 11 that really have none. Its competing phases and elements may have used any of our builds. Put on one zero, their energies agreed within 0.13 meV per atom in nine of ten, but about one magnetic run in fifty ended in another state."}, "notes": ["The moments are spins alone, and a site's is that within a sphere whose radius is about 0.4 of its atom's shortest bond.", "In our tests on five chlorides and bromides, the gap in r²SCAN with a U was up to 1.5 eV too narrow."], "caution": "Some of these results are doubtful; see the notes after them.", "values": {"magnetic_order": "ferromagnetic", "kind_of_order_is_decided_in_this_method": false, "net_moment_μB_per_formula_unit": 3.0, "magnetisation_T": 0.088, "site_moments_μB": {"V": 2.54}, "list_of_orders": [{"order": "spins opposed in 2/3 of the V–V pairs at 8.04 Å and 2/3 at 8.45 Å", "energy_meV_per_magnetic_atom": -0.1}, {"order": "spins opposed in 2/3 of the V–V pairs at 8.04 Å and 1/3 at 8.45 Å", "energy_meV_per_magnetic_atom": -0.1}, {"order": "spins opposed in none of the V–V pairs at 8.04 Å and all at 8.45 Å", "energy_meV_per_magnetic_atom": 0.0}, {"order": "parallel spins", "energy_meV_per_magnetic_atom": 0}]}, "structure": {"cell": {"a": 8.043, "c": 21.172}, "sites": [["K", "9d", 0.5, 0, 0.5], ["Na", "9e", 0.5, 0, 0], ["V", "3a", 0, 0, 0], ["Cl", "6c", 0, 0, 0.2602], ["Cl", "18h", 0.1514, 0.8486, 0.0669]], "relaxed_in": "r²SCAN+U+rVV10 (U = 1 eV on V)", "starting_structure": "a calculated one from the Alexandria database"}, "ground_state": {"method": "r²SCAN+U+rVV10", "program": "dft", "energy_above_hull_meV_per_atom": 38}, "notes_on_the_results": {"notes": ["By their coarse meshes of k-points, the list's energies can be several meV off.", "The magnetic order is undecided, since the lowest states are too close to rank with confidence. One of them has opposed spins and no net moment, and the values are for another. The spins lie 8.0 Å or more apart and hardly couple, so they would be paramagnetic at all but the lowest temperatures.", "No state is clearly lower than this one, of those found from five collinear starts. The list's distances and energies, per V, are from rougher runs with fewer k-points, on the structure relaxed from parallel spins. With the full k-points, and relaxed only where that promised a gain, the best other state lies 0.1 meV per V lower. That is so slight that parallel spins are shown by convention. The gap depends on the order: in r²SCAN+U+rVV10 and on the same k-points, another state, with opposed spins and no net moment, has a gap that is 0.08 eV wider. In the rougher runs, an opposed order at −0.1 meV per V has a gap in r²SCAN+U+rVV10 that is 0.14 eV wider than parallel spins'. The list leaves out the state without moments, which lies at +3325."]}}